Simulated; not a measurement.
{"formula": "TiCoSn", "space_group": "F-43m", "property": "relaxed structure and ground state", "method": {"name": "revPBE+D3", "program": "dft", "in_general": "The crystal is relaxed with density functional theory in a plane-wave PAW code, using revPBE+D3, with spin. That is revPBE, a GGA functional, with the D3(BJ) correction for dispersion forces. DFT starts from a learned potential's guess (PET-MAD or PET-OMat) where that lies near the starting structure, and from the starting structure too where the guess goes far. A few collinear magnetic orders are tried wherever a moment survives, and the relaxation keeps the starting symmetry unless such an order lowers it. All this is at 0 K, for perfectly ordered crystals, without zero-point energy, spin–orbit coupling or a Hubbard U."}, "caution": "Some of these results are doubtful; see the notes after them.", "values": {"volume_Å3_per_atom": 16.76, "density_g_per_cm3": 7.45, "formation_energy_eV_per_atom": -0.313, "band_gap_eV": 0.0, "magnetic_order": "ferromagnetic", "net_spin_moment_μB_per_formula_unit": 0.81, "largest_atomic_spin_moment_μB": 0.31}, "structure": {"cell": {"a": 5.858}, "sites": [["Ti", "4a", 0, 0, 0], ["Co", "4c", 0.25, 0.25, 0.25], ["Sn", "4b", 0.5, 0.5, 0.5]], "relaxed_in": "revPBE+D3", "starting_structure": "a calculated one from the Materials Project", "before_relaxation": {"space_group": "F-43m", "cell": {"a": 5.951}, "sites": [["Ti", "4a", 0, 0, 0], ["Co", "4c", 0.25, 0.25, 0.25], ["Sn", "4b", 0.5, 0.5, 0.5]]}}, "notes_on_the_results": {"notes": ["Relaxed TiCoSn: space group F-43m, 3 atoms in the primitive cell, 16.76 Å³ per atom, 7.45 g/cm³", "Neighbours: Ti has 4 Co at 2.54 Å and 6 Sn at 2.93 Å. Co has 4 Ti at 2.54 Å and 4 Sn at 2.54 Å. Sn has 4 Co at 2.54 Å and 6 Ti at 2.93 Å.", "Formation energy: −0.313 eV per atom, from ω-Ti (space group P6/mmm; revPBE+D3 puts this form 19 meV per atom lower than hcp Ti), ferromagnetic hcp Co (space group P6_3/mmc) and white Sn (space group I4_1/amd; revPBE+D3 puts this form 96 meV per atom lower than grey Sn).", "Magnetism: ferromagnetic, with a net moment of 0.81 μB per formula unit (μ₀M = 0.187 T). The moments within atomic spheres, whose radii are about 0.4 of each atom's shortest bond and so grow with it, are Ti 0.27, Co 0.31 μB. DFT often gives a metal weak moments that the real one lacks, so these may not be real.", "This is the lowest state found from six collinear starts. On the structure relaxed from parallel spins, rougher runs with fewer k-points give the states these energies in meV per Ti or Co atom: parallel, 0; no moments, +7.0. With each relaxed and with the full k-points, the best other state lies 4.6 meV per Ti or Co atom higher.", "Band gap (revPBE+D3): none, so it is a metal. The density of states at the Fermi level, averaged over about 0.1 eV, is 1.57 per eV per atom. Its spin polarisation is 42%, in favour of the minority spin. It isn't a half-metal: the majority spin has a gap of 0.88 eV, but the Fermi level lies 0.10 eV below it."]}, "run_times": {"this_calculation": ["The learned potential PET-OMat, first guess at the structure, which DFT may not use (3 atoms): 9 s on 4 vCPUs (AMD EPYC).", "revPBE+D3 single point, 8 runs: from 5 s (3 atoms, 6×6×6 k-mesh, spin-polarised) to 23 s (6 atoms, 432 k-points, spin-polarised, light settings) on 4 vCPUs (Intel Xeon), summing to 86 s.", "revPBE+D3 relaxation, 3 runs (3 atoms): from 11 s (9×9×9 k-mesh, spin-polarised, 4 steps) to 28 s (16×16×16 k-mesh, spin-polarised, 4 steps) on 4 vCPUs (Intel Xeon), summing to 61 s.", "revPBE+D3 single point with band energies, 2 runs (3 atoms, 16×16×16 k-mesh, spin-polarised): 21 s (bands at 19 k-points) and 27 s (bands at 145 k-points) on 4 vCPUs (Intel Xeon).", "s-dftd3, D3 dispersion energies at several volumes (3 atoms): 1 s on 4 vCPUs (AMD EPYC).", "Together these used 14 vCPU-minutes."]}}